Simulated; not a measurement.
{"formula": "HfCo4Au", "space_group": "F-43m", "property": "electric field gradients and quadrupole couplings", "method": {"name": "r²SCAN", "program": "dft", "known_error": "In our tests on 74 crystals, none a known magnet or with a U, 83 quadrupole couplings lay typically 10% from the measured ones, but small ones can be far off, and in four salts with nearly degenerate d orbitals Fe's Mössbauer splittings were mostly 1.6 to 3 times too large."}, "notes": ["The gradients are for atoms at rest. Vzz is the tensor's principal value of largest size. A coupling is the size of eQVzz/h, for the isotope's tabulated quadrupole moment Q (Stone, IAEA, INDC(NDS)-0833, 2021).", "Spin–orbit coupling is left out, which can move the gradients at and beside Hf and Au. In our tests it moved some heavy elements' by next to nothing, and Bi's in Bi₂Se₃ by over half.", "The gradients are those of the magnetic state, whose order, uneven filling of the orbitals or slight distortion can give a site a gradient or an asymmetry that the structure's symmetry forbids. Where it makes a site's atoms differ, the largest is given. An NQR line leaves out the hyperfine field of that order, which would split it.", "The remaining notes are on the crystal's structure and ground state.", "r²SCAN puts the magnetic metals Cr, Fe and Co too low in energy beside many of their compounds, so one that has been made can seem unstable, most of all where that element is among its competing phases.", "r²SCAN can give a metal moments that are too large, or that the real one lacks, and can choose the wrong order."], "values": {"sites": {"Hf": {"Vzz_1e21_V_per_m2": 0.0}, "Co": {"Vzz_1e21_V_per_m2": -3.36, "asymmetry": 0.0, "Vzz_axis": "along ⟨111⟩", "isotope": "59Co", "quadrupole_coupling_size_MHz": 34.1, "highest_NQR_line_MHz": 7.31}, "Au": {"Vzz_1e21_V_per_m2": 0.0}}}, "structure": {"cell": {"a": 6.827}, "sites": [["Hf", "4a", 0, 0, 0], ["Co", "16e", 0.6259, 0.6259, 0.6259], ["Au", "4c", 0.25, 0.25, 0.25]], "relaxed_in": "r²SCAN", "starting_structure": "a calculated one from the Alexandria database"}, "ground_state": {"method": "r²SCAN", "program": "dft", "energy_above_hull_meV_per_atom": 41, "magnetic_order": "ferromagnetic"}, "notes_on_the_results": {"notes": ["Among the atoms of Co, Vzz lies along 4 different directions.", "By Löwdin's projections, Co's d orbitals hold 7.76 electrons, and dxy + dx²−y² − (dxz + dyz)/2 − dz² is +0.07, with z along the axis of Vzz. These counts move charge from anions to cations, so they compare only between sites with like neighbours, and to about 0.03 electron. A positive imbalance makes Vzz more positive, but uneven p orbitals, which aren't counted, often outweigh it."]}, "run_times": {"this_property": ["r²SCAN single point with electric field gradients (6 atoms, 17×17×17 k-mesh, spin-polarised): 48 s on 16 vCPUs (AMD EPYC).", "r²SCAN single point with electric field gradients (6 atoms, 13×13×13 k-mesh, spin-polarised): 75 s on 4 vCPUs (AMD EPYC).", "r²SCAN single point (6 atoms, 10×10×10 k-mesh, spin-polarised): 56 s on 4 vCPUs (AMD EPYC).", "Together these used 22 vCPU-minutes."]}}